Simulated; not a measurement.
{"formula": "TlBa2Cu2AmO7", "space_group": "Pmm2", "property": "altermagnetism and spin splitting", "method": {"name": "r²SCAN+U (U = 3 eV on Cu)", "program": "dft", "known_error": "Its classing of a given order agreed with a second analysis for all 137 antiferromagnets in our tests, so it is as sure as the calculated order and structure."}, "notes": ["These values belong to the calculated collinear order, which may well not be the real one, and another order would have others.", "The values leave out spin–orbit coupling.", "The remaining notes are on the crystal's structure and ground state.", "Nearly all the compounds of Am from which the hull is built are copies of like elements' compounds, so a missing competing phase is likelier than usual.", "A partly filled 5f shell has several states in r²SCAN, and a calculation can end in one that is up to 0.1 eV per atom above the lowest, with another gap and another ranking of the magnetic orders. In our tests against measurement, r²SCAN bound trivalent americium too weakly, by about 0.8 eV for each Am atom, and tetravalent by 0.4. So it can make americium divalent where it really isn't.", "The moments on americium are the spins alone, without the orbital moment. In trivalent americium, the usual kind, the orbital moment cancels the spin, so americium may really have no moment.", "r²SCAN puts the filled 5f levels of americium too high and the empty ones too low, which can close a gap.", "r²SCAN+U can choose the wrong magnetic order, or give one to a crystal that really has none."], "caution": "The crystal's structure or ground state is in some doubt; see the notes after the results.", "values": {"is_altermagnet": false, "largest_spin_moment_within_a_sphere_μB": 5.4}, "structure": {"cell": {"a": 3.89, "b": 12.555, "c": 3.914}, "sites": [["Tl", "1a", 0, 0, 0], ["Ba", "2h", 0.5, 0.2065, 0.4403], ["Cu", "2g", 0, 0.3681, 0.9405], ["Am", "1d", 0.5, 0.5, 0.4409], ["O", "1c", 0.5, 0, 0.3296], ["O", "2g", 0, 0.166, 0.9233], ["O", "2g", 0, 0.3822, 0.4405], ["O", "2h", 0.5, 0.3827, 0.9418]], "relaxed_in": "r²SCAN+U (U = 3 eV on Cu)", "starting_structure": "a guess, made by putting other elements into another crystal's structure, with its cell estimated from like compounds, by learned potentials and a fit to DFT's volumes"}, "ground_state": {"method": "r²SCAN+U", "program": "dft", "energy_above_hull_meV_per_atom": 30, "magnetic_order": "antiferromagnetic"}, "notes_on_the_results": {"notes": ["In the calculated order, spins are opposed in half of the Am–Cu pairs at 3.22 Å and in none of the Cu–Cu pairs at 3.31 Å. The real crystal's pattern can be another.", "It isn't an altermagnet, since a translation takes one spin's atoms to the other's, which makes the two spins' bands the same at every k-point. None of the orders that were searched is one.", "The remaining notes are on the crystal's structure and ground state.", "The crystal comes out as a metal with its U, which suits insulators: a U favours moments, and an order of charges or orbitals that would open a gap can be missed.", "Spin–orbit coupling takes the ground state's density of states at the Fermi level from 0.11 to 0.37 per eV per atom."]}}